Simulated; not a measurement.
{"formula": "ZrNb3C4", "space_group": "Cmmm", "property": "Bader charges", "method": {"name": "r²SCAN, with Bader's analysis of the density", "program": "our DFT code", "known_error": "In our tests on over 100 crystals, our DFT code's and VASP's mean charges of an element differed by 0.01 e in the median, and by about 0.3 e at most, in perchlorates, where our DFT code's match a calculation with all the electrons."}, "notes": ["A Bader charge is not an oxidation state: in a salt it's usually smaller, and in an alloy it also counts how the atoms share the space.", "Our own script averages the atoms' charges, and gives any maximum of the density on a bond between two like atoms of a non-metal or metalloid to those atoms.", "Electrons between the atoms, as in an electride, count as an atom's unless the density has a maximum there."], "values": {"mean_charges_e": {"Zr": 1.97, "Nb": 1.85, "C": -1.88}, "mean_basin_volumes_Å3": {"Zr": 10.8, "Nb": 11.1, "C": 12.3}}, "structure": {"cell": {"a": 6.421, "b": 9.056, "c": 3.206}, "sites": [["Zr", "2a", 0, 0, 0], ["Nb", "2b", 0.5, 0, 0], ["Nb", "4f", 0.25, 0.25, 0.5], ["C", "4h", 0.2572, 0, 0.5], ["C", "4i", 0, 0.2537, 0]], "relaxed_in": "r²SCAN", "starting_structure": "a calculated one from the Alexandria database"}, "ground_state": {"method": "r²SCAN", "program": "our DFT code", "energy_above_hull_meV_per_atom": 9, "magnetic_order": "none"}, "run_times": {"this_property": ["Our DFT code, r²SCAN single point with Bader charges (8 atoms, 960 k-points): 20 s on 4 vCPUs (AMD EPYC)."]}}